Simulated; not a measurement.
{"series": "Loss of OiPr from M(NMe2)(OiPr)3 as a radical, in the gas", "what_changes": "the central atom, M", "about": "These values are gathered from the members' own records, and the series may have further members that aren't given here. A pair of members is compared in the methods that have both. The methods disagree on it if two put it in opposite orders, each by more than any stated margin, and it's otherwise too close to tell if one is within that margin. Signs are counted likewise. A percentage is null where the mean size is within the margin. Agreement between methods doesn't show that they're right.", "quantities": [{"quantity": "the reaction's enthalpy at 298 K, in kJ/mol", "methods_and_checks": [{"for": ["Ti(NMe2)(OiPr)3", "Zr(NMe2)(OiPr)3", "Hf(NMe2)(OiPr)3"], "about": "Single points, in Gaussian bases, on PBE0-D3(BJ) structures, with shared vibrational and spin–orbit terms. CCSD(T) is in a triple-zeta basis, with MP2's correction to quadruple zeta. A member may never have been made. The check that follows covers only the members that are marked as within it. On 30 measured transition metals' bond enthalpies (nearly all to F, Cl or methyl, and none of them to Zr or Hf), ωB97M-V is off by a mean of 18 kJ/mol (4.8%), and passes the marks that were set beforehand."}, {"for": ["Si(NMe2)(OiPr)3", "Ge(NMe2)(OiPr)3", "Sn(NMe2)(OiPr)3"], "about": "Single points, in Gaussian bases, on PBE0-D3(BJ) structures, with shared vibrational and spin–orbit terms. CCSD(T) is in a triple-zeta basis, with MP2's correction to quadruple zeta. A member may never have been made. The check that follows covers only the members that are marked as within it. On 36 measured main-group bond enthalpies (nearly all to H, halogens or alkyls, and none of them to Ga or In), ωB97M-V is off by a mean of 10 kJ/mol (3.1%), and passes the marks that were set beforehand."}], "members": [{"member": "Ti(NMe2)(OiPr)3", "note": "ωB97M-V's reaction energy is 31 kJ/mol below CCSD(T)'s 440 (both electronic), so the main value is unsure.", "ωB97M-V": 398.8, "PBE0-D3(BJ)": 396.7, "r²SCAN-D4": 412.9, "ωB97M(2)": 419.2, "CCSD(T)": 429.5}, {"member": "Zr(NMe2)(OiPr)3", "ωB97M-V": 479.1, "PBE0-D3(BJ)": 461.2, "r²SCAN-D4": 454.7, "ωB97M(2)": 480.4, "CCSD(T)": 484.7}, {"member": "Hf(NMe2)(OiPr)3", "ωB97M-V": 499.3, "PBE0-D3(BJ)": 478.2, "r²SCAN-D4": 473.1, "ωB97M(2)": 500.6, "CCSD(T)": 509.4}, {"member": "Si(NMe2)(OiPr)3", "ωB97M-V": 528.7, "PBE0-D3(BJ)": 492.8, "r²SCAN-D4": 485.3, "ωB97M(2)": 525.5, "CCSD(T)": 529.3}, {"member": "Ge(NMe2)(OiPr)3", "ωB97M-V": 382.5, "PBE0-D3(BJ)": 360.0, "r²SCAN-D4": 345.4, "ωB97M(2)": 393.2, "CCSD(T)": 400.9}, {"member": "Sn(NMe2)(OiPr)3", "ωB97M-V": 318.6, "PBE0-D3(BJ)": 288.4, "r²SCAN-D4": 269.8, "ωB97M(2)": 325.4}], "agreement": {"margin": 4.0, "all methods": {"on_each_member's_sign": {"agree": 6, "disagree": 0}, "on_each_pair's_order": {"agree": 15, "disagree": 0}}, "PBE0-D3(BJ) against ωB97M-V": {"on_each_member's_sign": {"agree": 6, "disagree": 0}, "on_each_pair's_order": {"agree": 15, "disagree": 0}, "mean_difference": -21.6, "mean_absolute_difference_as_percent_of_the_mean_size": 5.0, "mean_absolute_difference_in_changes_between_members_as_percent_of_their_mean_size": 14.0}, "r²SCAN-D4 against ωB97M-V": {"on_each_member's_sign": {"agree": 6, "disagree": 0}, "on_each_pair's_order": {"agree": 15, "disagree": 0}, "mean_difference": -27.6, "mean_absolute_difference_as_percent_of_the_mean_size": 7.4, "mean_absolute_difference_in_changes_between_members_as_percent_of_their_mean_size": 25.8}, "ωB97M(2) against ωB97M-V": {"on_each_member's_sign": {"agree": 6, "disagree": 0}, "on_each_pair's_order": {"agree": 15, "disagree": 0}, "mean_difference": 6.22, "mean_absolute_difference_as_percent_of_the_mean_size": 1.7, "mean_absolute_difference_in_changes_between_members_as_percent_of_their_mean_size": 10.2}, "CCSD(T) against ωB97M-V": {"on_each_member's_sign": {"agree": 5, "disagree": 0}, "on_each_pair's_order": {"agree": 10, "disagree": 0}, "mean_difference": 13.1, "mean_absolute_difference_as_percent_of_the_mean_size": 2.9, "mean_absolute_difference_in_changes_between_members_as_percent_of_their_mean_size": 18.6}}}, {"quantity": "the length of the bond that breaks, in Å", "methods_and_checks": ["Relaxed in PBE0-D3(BJ), in the DFT code. On 33 measured gas-phase bond lengths, PBE0-D3(BJ) is off by a mean of 0.009 Å (0.5%), and passes the marks that were set beforehand."], "members": [{"member": "Ti(NMe2)(OiPr)3", "PBE0-D3(BJ)": 1.801}, {"member": "Zr(NMe2)(OiPr)3", "PBE0-D3(BJ)": 1.939}, {"member": "Hf(NMe2)(OiPr)3", "PBE0-D3(BJ)": 1.929}, {"member": "Si(NMe2)(OiPr)3", "PBE0-D3(BJ)": 1.635}, {"member": "Ge(NMe2)(OiPr)3", "PBE0-D3(BJ)": 1.761}, {"member": "Sn(NMe2)(OiPr)3", "PBE0-D3(BJ)": 1.962}]}]}